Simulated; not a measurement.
{"formula": "CuHgPdO4", "space_group": "Imma", "property": "relaxed structure and formation energy", "method": {"name": "r²SCAN+U (U = 3 eV on Cu)", "program": "dft", "known_error": "On oxides, oxysalts and halides of mono- and divalent Cu in our tests, each left out of the fit of its elements' energies, it missed measured formation enthalpies by 0.02 eV per atom on average. Its competing phases and elements may have used any of our builds. Put on one zero, their energies agreed within 0.13 meV per atom in nine of ten, but about one magnetic run in fifty ended in another state."}, "notes": ["A learned potential took the relaxation's first steps, and DFT finished it. No distortion of lower symmetry was looked for, except any that an order of spins or orbitals brings, so the crystal may be unstable against one.", "The values with spin–orbit coupling rest on a further run, with no atom moved and the spins started along c. All the others leave it out.", "The hull is built from a list of measured and predicted phases of these elements, in the same method. Most of those were relaxed by a learned potential and then loosely by DFT, which in a few left the potential's cell as it was.", "The energies of the metals with a U, and of O₂, F₂ and Cl₂, each have a shift that is fitted to measured formation enthalpies.", "A label such as O1 counts that element's sites, in the structure's order.", "Our list of phases has no other structure of this formula, so none was compared.", "Its gap is called direct or indirect in the zone of the magnetic cell, which is twice as large as the crystal's primitive cell and folds its bands.", "In our tests on ten oxides and oxychlorides of divalent Cu, the gap in r²SCAN with a U missed measured ones by 0.4 eV on average, and was from 1.0 too narrow to 0.4 too wide.", "r²SCAN+U can choose the wrong magnetic order, or give one to a crystal that really has none.", "Where Cu is beyond divalent, the gap and the moments can be false: r²SCAN with a U gave both to LaCuO₃, whose films are paramagnetic metals (Wang et al., arXiv:2504.07369, 2025)."], "caution": "Some of these results are doubtful; see the notes after them.", "values": {"formation_energy_eV_per_atom": -0.621, "energy_above_hull_meV_per_atom": 5, "band_gap_eV": 0.68, "gap_is_direct": false, "least_direct_gap_eV": 1.0, "density_g_per_cm3": 8.38, "volume_Å3_per_atom": 12.31, "magnetic_order": "antiferromagnetic", "kind_of_order_is_decided_in_this_method": true, "net_moment_μB_per_formula_unit": 0.0, "formation_energy_with_spin_orbit_eV_per_atom": -0.624, "band_gap_with_spin_orbit_eV": 0.69, "dimensions_of_bonding": 3, "is_polar": false, "nearest_neighbours_Å": {"Cu–O": 1.98, "Pd–O": 2.01, "Hg–O": 2.21}, "neighbours": {"Cu": "6 O (4 at 1.98 and 2 at 2.44 Å)", "Hg": "4 O (2 at 2.21 and 2 at 2.23 Å) [HgO₄ tetrahedron, angles 90 to 114°]", "Pd": "6 O at 2.01 Å [PdO₆ octahedron, angles 80 to 100°]", "O1": "2 Cu at 1.98 Å, 1 Pd at 2.01 Å and 1 Hg at 2.21 Å", "O2": "2 Pd at 2.01 Å (100° apart), 1 Hg at 2.23 Å and 1 Cu at 2.44 Å"}, "shortest_distances_of_other_pairs_Å": {"Cu–Cu": 2.87, "Pd–Pd": 3.08, "Cu–Pd": 3.22, "Hg–Hg": 3.35, "Cu–Hg": 3.5, "Hg–Pd": 3.62}, "lowest_mixture_of_other_formulas": [{"formula": "HgPd3O6", "space_group": "Cmmm", "share_of_atoms": 0.476, "formation_energy_eV_per_atom": -0.637, "structure_is_from": "OQMD"}, {"formula": "CuO", "space_group": "C2/c", "share_of_atoms": 0.286, "formation_energy_eV_per_atom": -0.813, "structure_is_from": "the Materials Project"}, {"formula": "HgO", "space_group": "Pnma", "share_of_atoms": 0.191, "formation_energy_eV_per_atom": -0.477, "structure_is_from": "the Materials Project"}, {"formula": "O2", "share_of_atoms": 0.048}], "energy_above_that_mixture_meV_per_atom": 5}, "structure": {"cell": {"a": 5.742, "b": 6.159, "c": 9.743}, "sites": [["Cu", "4c", 0.25, 0.25, 0.25], ["Hg", "4e", 0, 0.25, 0.6619], ["Pd", "4a", 0, 0, 0], ["O", "8h", 0, 0.0412, 0.2049], ["O", "8i", 0.225, 0.25, 0.9997]], "relaxed_in": "r²SCAN+U (U = 3 eV on Cu)", "before_relaxation": {"source": "a calculated one from the Alexandria database", "space_group": "Imma", "cell": {"a": 5.838, "b": 6.283, "c": 9.872}, "sites": [["Cu", "4c", 0.25, 0.25, 0.25], ["Hg", "4e", 0, 0.25, 0.6627], ["Pd", "4a", 0, 0, 0], ["O", "8h", 0, 0.0486, 0.2066], ["O", "8i", 0.2243, 0.25, 0.9988]]}}, "notes_on_the_results": {"notes": ["Through its 6 O, Cu shares edges with 2 Cu and 4 Pd, and corners with 6 Hg. Through its 4 O, Hg shares corners with 6 Cu and 6 Pd. Through its 6 O, Pd shares edges with 4 Cu and 2 Pd, and corners with 6 Hg.", "The formation energy is relative to Cu's fitted energy, solid Hg, fcc Pd (ferromagnetic in r²SCAN, unlike the real metal; the moments lower that metal by about 10 meV per Pd atom) and O₂'s fitted energy.", "Occupations of the d shells' natural orbitals, out of 1 for each spin, with U = 3 eV on Cu: Cu, majority 1.00 × 2, 0.99 × 3 and minority 1.00, 0.99 × 2, 0.98, 0.36.", "The electrons with a U may settle in several states, and this is the lowest that a search found in this cell."]}, "run_times": {"relaxation_and_ground_state": ["The learned potential PET-MAD, first guess at the structure, which DFT may not use (14 atoms): 8 s on 4 vCPUs (AMD EPYC).", "r²SCAN+U single point, 7 runs: from 9 s (14 atoms, 5×5×5 k-mesh, light settings) to 34 s (28 atoms, 18 k-points, spin-polarised, light settings) on 4 vCPUs (Intel Xeon), summing to 2.1 min.", "r²SCAN+U single point, 12 runs (spin-polarised): from 12 s (14 atoms, 256 k-points) to 79 s (28 atoms, 128 k-points) on 16 vCPUs (Intel Xeon), summing to 7.1 min.", "r²SCAN+U search for the lowest filling of the orbitals, 2 runs (spin-polarised, light settings): 37 s (28 atoms, 8 k-points) and 38 s (14 atoms, 16 k-points) on 4 vCPUs (Intel Xeon).", "r²SCAN+U relaxation, 2 runs (spin-polarised): 22 s (14 atoms, 5×5×5 k-mesh, 7 steps) and 87 s (28 atoms, 63 k-points, 5 steps) on 16 vCPUs (Intel Xeon).", "r²SCAN+U single point with band energies, 4 runs (28 atoms, spin-polarised): from 44 s (36 k-points, bands at 13 k-points) to 3.5 min (128 k-points, bands at 118 k-points) on 16 vCPUs (Intel Xeon), summing to 8.9 min.", "r²SCAN+U+SOC single point with band energies (28 atoms, 36 k-points, bands at 13 k-points): 36 s on 16 vCPUs (AMD EPYC).", "Together these used 5.1 vCPU-hours."]}}